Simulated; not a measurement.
{"formula": "La6FeAg2", "space_group": "P2_1/c", "property": "Mössbauer parameters", "of": {"nucleus": "57Fe"}, "method": {"name": "r²SCAN", "program": "dft", "known_error": "In our tests its isomer shifts missed 37 measured ones by 0.07 mm/s on average, and its splittings were typically a quarter off, but far more in FeSi, FeP and FeSe and where d orbitals are nearly degenerate."}, "notes": ["The parameters are for atoms at rest. Velocities are for the γ ray of 14.41 keV. The splitting has the sign of eQVzz, for the excited level's tabulated quadrupole moment Q of +160 mb (Stone, IAEA, INDC(NDS)-0833, 2021).", "The isomer shift is against α-iron, at room temperature, from the density at the nucleus by a straight line that is fitted to the measured shifts of 37 sites.", "The remaining notes are on the crystal's structure and ground state.", "r²SCAN puts the magnetic metals Cr, Fe and Co too low in energy beside many of their compounds, so one that has been made can seem unstable, most of all where that element is among its competing phases."], "values": {"sites": {"Fe": {"isomer_shift_mm_per_s": -0.7, "quadrupole_splitting_mm_per_s": 0.32, "Vzz_1e21_V_per_m2": 1.9, "asymmetry": 0.25, "Vzz_axis": "towards a neighbouring La"}}}, "structure": {"cell": {"a": 7.197, "b": 7.495, "c": 12.562, "beta": 123.41}, "sites": [["La", "4e", 0.1447, 0.0123, 0.248], ["La", "4e", 0.2511, 0.7045, 0.0528], ["La", "4e", 0.3359, 0.1993, 0.047], ["Fe", "2a", 0, 0, 0], ["Ag", "4e", 0.2908, 0.0729, 0.7592]], "relaxed_in": "r²SCAN", "starting_structure": "a calculated one from the Alexandria database"}, "ground_state": {"method": "r²SCAN", "program": "dft", "energy_above_hull_meV_per_atom": 97, "magnetic_order": "none"}, "notes_on_the_results": {"notes": ["By Löwdin's projections, Fe's d orbitals hold 7.08 electrons, and dxy + dx²−y² − (dxz + dyz)/2 − dz² is −0.01, with z along the axis of Vzz. These counts move charge from anions to cations, so they compare only between sites with like neighbours, and to about 0.03 electron. A positive imbalance makes Vzz more positive, but uneven p orbitals, which aren't counted, often outweigh it."]}, "run_times": {"this_property": ["r²SCAN single point with electric field gradients, 2 runs (18 atoms): 45 s (168 k-points) and 2.1 min (350 k-points) on 16 vCPUs (Intel Xeon).", "r²SCAN single point (18 atoms, 168 k-points): 41 s on 16 vCPUs (AMD EPYC).", "Together these used 57 vCPU-minutes."]}}